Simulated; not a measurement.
{"formula": "Rb2CeScSe4", "space_group": "P2/m", "property": "Bader charges", "method": {"name": "r²SCAN+rVV10, with Bader's analysis of the density", "program": "our DFT code", "known_error": "In our tests on over 100 crystals, our DFT code's and VASP's mean charges of an element differed by 0.01 e in the median, and by about 0.3 e at most, in perchlorates, where our DFT code's match a calculation with all the electrons."}, "notes": ["A Bader charge is not an oxidation state: in a salt it's usually smaller, and in an alloy it also counts how the atoms share the space.", "Our own script averages the atoms' charges, and gives any maximum of the density on a bond between two like atoms of a non-metal or metalloid to those atoms.", "The remaining notes are on the crystal's structure and ground state.", "r²SCAN leaves the 4f electron of trivalent Ce at the Fermi level, which can make an insulator a metal. A partly filled 4f shell has several states in r²SCAN, and a calculation can end in one that is up to 0.1 eV per atom above the lowest.", "Beside the open 4f shell of trivalent Ce, Eu or Yb, the gap in r²SCAN+rVV10 usually opens at the 4f levels, and was 4 to 8 times too narrow in our tests on five oxides.", "r²SCAN+rVV10 can choose the wrong magnetic order, or give one to a crystal that really has none."], "caution": "The crystal's structure or ground state is in some doubt; see the notes after the results.", "values": {"mean_charges_e": {"Rb": 0.78, "Ce": 1.8, "Sc": 1.84, "Se": -1.3}, "mean_basin_volumes_Å3": {"Rb": 28.3, "Ce": 21.1, "Sc": 11.5, "Se": 37.9}}, "structure": {"cell": {"a": 7.282, "b": 4.197, "c": 8.233, "beta": 107}, "sites": [["Rb", "1a", 0, 0, 0], ["Rb", "1e", 0.5, 0.5, 0], ["Ce", "1f", 0, 0.5, 0.5], ["Sc", "1g", 0.5, 0, 0.5], ["Se", "2m", 0.2534, 0, 0.6987], ["Se", "2n", 0.2875, 0.5, 0.3092]], "relaxed_in": "r²SCAN+rVV10", "starting_structure": "a calculated one from the Alexandria database"}, "ground_state": {"method": "r²SCAN+rVV10", "program": "our DFT code", "energy_above_hull_meV_per_atom": 29, "magnetic_order": "ferromagnetic", "kind_of_order_is_decided_in_this_method": false}, "notes_on_the_results": {"notes": ["The remaining notes are on the crystal's structure and ground state.", "The magnetic order is undecided, since the lowest states are too close to rank with confidence.", "The gap depends on the order: in r²SCAN+rVV10 and on the same k-points, another state, with opposed spins and no net moment, has a gap that is 0.06 eV wider."]}, "run_times": {"this_property": ["Our DFT code, r²SCAN+rVV10 single point with Bader charges (8 atoms, 168 k-points, spin-polarised): 42 s on 16 vCPUs (Intel Xeon)."]}}